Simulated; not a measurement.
{"formula": "BaLa2WO7", "space_group": "P2_1/c", "property": "lattice thermal conductivity", "of": {"temperature_K": 300}, "method": {"name": "the phonons' Boltzmann equation with three-phonon, four-phonon and isotope scattering, and wave-like tunnelling between branches, on forces from r²SCAN", "program": "The DFT code, phono3py 4.13 and FourPhonon 1.3, with our own scripts for the force constants", "known_error": "In our test of r²SCAN near 300 K on 44 crystals that are bonded in three dimensions, it lay typically 13% above single crystals' measured values and 50% above polycrystals', and one in ten was off by a factor of 2."}, "notes": ["The crystal is taken as perfectly ordered, and any mixing of its elements on one kind of site, as in a solid solution, would usually lower the conductivity, and greatly if their masses differ widely.", "The conductivity is a mean over directions, for the perfect lattice as it is at 0 K, whether or not that survives to this temperature.", "The force constants were fitted to the forces in 70 randomly displaced supercells, with Born charges found by perturbation theory with r²SCAN.", "The strongest bonds set the cubic forces' share, which says little of a loosely held atom.", "The carriers' medians are weighted by the heat that each mode carries, and that of the free path needn't be the product of the other two. These medians follow whichever modes still carry the heat, so more scattering can raise them.", "Branches are counted from the lowest at each wavevector.", "The phonons' mesh has 105 wavevectors, and a listed mode's share of the heat is that of all its equivalent wavevectors together. The modes nearest Γ also stand for the longer waves that the mesh misses, so their shares, and those of the lowest frequencies, depend on the mesh.", "Tunnelling between branches is in the conductivity, and is left out of the shares of the heat and of the medians.", "An element's sites are numbered in the order in which the structure lists them.", "Wavevectors q are in the reciprocal axes of the conventional cell.", "The values leave out spin–orbit coupling.", "The remaining notes are on the crystal's structure and ground state.", "In a wide-gap oxide of Ti, V, Nb, Ta, Mo or W, the gap in r²SCAN is typically 0 to 15% below the measured edge of absorption, by our tests."], "structure": {"cell": {"a": 8.906, "b": 5.84, "c": 12.881, "beta": 105.07}, "sites": [["Ba", "4e", 0.0176, 0.0174, 0.3654], ["La", "4e", 0.3042, 0.5127, 0.4162], ["La", "4e", 0.4333, 0.0176, 0.6319], ["W", "4e", 0.2182, 0.0264, 0.1616], ["O", "4e", 0.0045, 0.0263, 0.1572], ["O", "4e", 0.1931, 0.2383, 0.0418], ["O", "4e", 0.2051, 0.7305, 0.5692], ["O", "4e", 0.2423, 0.189, 0.7479], ["O", "4e", 0.2648, 0.6457, 0.7927], ["O", "4e", 0.4425, 0.0471, 0.1784], ["O", "4e", 0.4949, 0.2381, 0.4901]], "relaxed_in": "r²SCAN", "starting_structure": "a calculated one from the Materials Project"}, "values": {"conductivity_W_per_m_K": 2.2, "conductivity_by_axis_W_per_m_K": {"a": 2.2, "b": 2.4, "c": 2.2}, "principal_conductivities_W_per_m_K": [1.9, 2.4, 2.4], "isotopically_pure_conductivity_W_per_m_K": 2.2, "conductivity_in_100_nm_grains_W_per_m_K": 1.7, "conductivity_by_axis_within_one_100_nm_grain_W_per_m_K": {"a": 1.6, "b": 1.8, "c": 1.8}, "frequency_below_which_heat_is_carried_in_100_nm_grains_cm-1": {"50%": 48, "90%": 160}, "percent_of_heat_by_the_lowest_three_branches_in_100_nm_grains": 58, "lattice_thermal_diffusivity_mm2_per_s": 0.97, "isochoric_heat_capacity_MJ_per_m3_K": 2.29, "heat_carriers": {"median_free_path_nm": 32, "median_speed_km_per_s": 2.4, "median_lifetime_ps": 12, "percent_of_heat_capacity_that_carries_half_the_heat": 0.48}, "frequency_below_which_heat_is_carried_cm-1": {"50%": 41, "90%": 115}, "percent_of_heat_by_frequency_cm-1": {"0 to 50": 63, "50 to 100": 24, "100 to 150": 5, "150 to 200": 2, "200 to 250": 0, "250 to 300": 1, "over 300": 5}, "percent_of_heat_by_branch": {"1": 25, "2": 29, "3": 13, "4": 5, "5": 6, "6": 1, "7 to 132": 21}, "modes_that_carry_the_most_heat": [{"branch": 1, "at": "q = (1/5, 0, 0)", "equivalent_wavevectors": 2, "frequency_cm-1": 22, "speed_km_per_s": 2.8, "lifetime_ps": 50, "percent_of_heat": 4.6}, {"branch": 3, "at": "q = (0, 1/7, 0)", "equivalent_wavevectors": 2, "frequency_cm-1": 39, "speed_km_per_s": 4.5, "lifetime_ps": 16, "percent_of_heat": 4.2}, {"branch": 2, "at": "q = (0, 1/7, 0)", "equivalent_wavevectors": 2, "frequency_cm-1": 25, "speed_km_per_s": 3.0, "lifetime_ps": 32, "percent_of_heat": 3.7}, {"branch": 2, "at": "q = (1/5, 0, 0)", "equivalent_wavevectors": 2, "frequency_cm-1": 23, "speed_km_per_s": 2.9, "lifetime_ps": 37, "percent_of_heat": 3.6}, {"branch": 2, "at": "q = (0, 0, 1/3)", "equivalent_wavevectors": 2, "frequency_cm-1": 25, "speed_km_per_s": 2.7, "lifetime_ps": 29, "percent_of_heat": 3.1}, {"branch": 1, "at": "q = (0, 1/7, 1/3)", "equivalent_wavevectors": 4, "frequency_cm-1": 33, "speed_km_per_s": 2.6, "lifetime_ps": 19, "percent_of_heat": 3.0}, {"branch": 2, "at": "q = (0, 1/7, 1/3)", "equivalent_wavevectors": 4, "frequency_cm-1": 35, "speed_km_per_s": 2.8, "lifetime_ps": 16, "percent_of_heat": 2.8}, {"branch": 2, "at": "q = (1/5, 1/7, 0)", "equivalent_wavevectors": 4, "frequency_cm-1": 30, "speed_km_per_s": 2.5, "lifetime_ps": 22, "percent_of_heat": 2.8}], "heat_capacity_weighted_anharmonic_linewidth_percent_of_frequency": 2.8, "cubic_forces_at_classical_thermal_displacements_percent_of_harmonic": 16, "four_phonon_percent_of_heat_carrying_phonons_scattering": 4, "tunnelling_percent_of_conductivity": 20}, "ground_state": {"method": "r²SCAN", "program": "dft", "energy_above_hull_meV_per_atom": 0, "magnetic_order": "none"}, "notes_on_the_results": {"notes": ["The direction of the lowest principal value lies 34° from the normal to b and c.", "The conductivity would be 4% higher without four-phonon scattering, and unchanged in the relaxation-time approximation.", "Our own correction for the longest sound waves, which phono3py's mesh samples poorly, gives 17% of the conductivity.", "The grains' walls are taken to scatter every phonon. The conductivity in grains includes 0.45 W/(m K) of tunnelling, which was calculated again with the walls' scattering added to the modes' widths. The values by axis within one grain include tunnelling.", "Tunnelling isn't calculated again for the mean values without four-phonon scattering and with one isotope of each element, but is held at 0.45 W/(m K).", "By the fitted force constants, the lowest optical mode at Γ is 53 cm⁻¹, moving the atoms mostly along b, with 47% of its kinetic energy on Ba, 26% on W, 16% on La (12% on La1) and 10% on O; and the lowest mode of the waves that double the cell, at q = (0, 0, 1/2), is 33 cm⁻¹, moving the atoms mostly along b, with 36% of its kinetic energy on La (18% on La2 and 17% on La1), 25% on Ba, 25% on W and 14% on O. Under 40 cm⁻¹ the fit can be off by tens of cm⁻¹, and can hide a weak instability. A mode can be low because its atoms are heavy, so these shares needn't show which atom is held most loosely.", "A separate calculation of its harmonic spectrum, by frozen waves, found no imaginary mode at its own wavevectors.", "The remaining notes are on the crystal's structure and ground state.", "The crystal's relaxation began in space group Pc with 44 atoms in the primitive cell, and ended within 0.03 Å of the higher symmetry of space group P2_1/c."]}, "run_times": {"this_property": ["Drawing of randomly displaced supercells: 5 s on 4 vCPUs (AMD EPYC).", "r²SCAN single point, 74 runs: from 12 s (132 atoms, 2 k-points) to 99 s (220 atoms, 3 k-points) on 16 vCPUs, summing to 43 min.", "r²SCAN DFPT permittivity and Born charges with their ground state (44 atoms, 18 k-points, further k-points of its own for the field's response): 40 s on 16 vCPUs (AMD EPYC).", "phono3py and FourPhonon, phonon Boltzmann transport with three-phonon scattering and randomly sampled four-phonon processes, after a fit of force constants to given forces (44 atoms, 105 three-phonon q-points): 18 min on 16 vCPUs (AMD EPYC).", "Together these used 17 vCPU-hours."]}}